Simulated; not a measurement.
{"formula": "Y4ZnPTe2", "space_group": "P2/m", "property": "plasma frequency and Fermi velocity", "method": {"name": "r²SCAN+rVV10", "program": "The DFT code and BoltzTraP2 26.3.1", "known_error": "In our tests on 28 metals, its plasma frequencies missed the measured ones by 13% in the median and were mostly too high, most of all in the magnets Fe and FeSn, at 1.7 and 2.6 times the measured."}, "notes": ["BoltzTraP2 interpolated the bands from 1029 irreducible k-points. The sums over the Fermi surface are at 300 K, without spin–orbit coupling. The plasma frequency is Drude's, unscreened. All electrons are taken to have one mean free path λ, which isn't calculated. Correlations that make electrons heavier are left out.", "These are the figures of the magnetic order that is given, and can change much with that order."], "structure": {"cell": {"a": 7.339, "b": 4.12, "c": 7.361, "beta": 108.39}, "sites": [["Y", "2m", 0.2669, 0, 0.7845], ["Y", "2n", 0.2477, 0.5, 0.2238], ["Zn", "1a", 0, 0, 0], ["P", "1e", 0.5, 0.5, 0], ["Te", "1f", 0, 0.5, 0.5], ["Te", "1g", 0.5, 0, 0.5]], "relaxed_in": "r²SCAN+rVV10", "starting_structure": "a calculated one from the Alexandria database"}, "values": {"plasma_frequency_eV": 2.02, "rms_fermi_velocity_1e5_m_per_s": 2.98, "resistivity_times_mean_free_path_1e-16_ohm_m2": 39.6, "lowest_plasma_frequency_eV": 1.91, "highest_plasma_frequency_eV": 2.12, "resistivity_times_mean_free_path_along_best_axis_1e-16_ohm_m2": 37.1, "resistivity_times_mean_free_path_along_worst_axis_1e-16_ohm_m2": 41.4}, "ground_state": {"method": "r²SCAN+rVV10", "program": "dft", "energy_above_hull_meV_per_atom": 74, "magnetic_order": "antiferromagnetic", "kind_of_order_is_decided_in_this_method": false}, "notes_on_the_results": {"notes": ["The plasma frequency is 2.12 eV at 13° from a, 2.01 along b and 1.91 at 13° from the normal to the ab plane, with a root mean square of 2.02. On their own k-mesh, these sums have 0.46 states per eV and atom at the Fermi level.", "The resistivity times λ is 37.1 × 10⁻¹⁶ Ω m² along b, 40.5 at 10° from [10−1] and 41.4 at 10° from [101], with a harmonic mean of 39.6.", "The remaining notes are on the crystal's structure and ground state.", "The magnetic order is undecided, since the lowest states are too close to rank with confidence. Each spin is spread over several atoms or lies between them. The spin density's absolute value adds up to 0.61 μB per formula unit, and the moments within atomic spheres, without their signs, to 0.19. The state that counts as parallel spins has a net moment of 0.43 μB per formula unit. DFT often gives a metal weak moments that the real one lacks, so this one's may not be real."]}, "run_times": {"this_property": ["r²SCAN+rVV10 single point with band energies, 8 runs (16 atoms, 216 k-points, spin-polarised): from 42 s (bands at 64 k-points) to 5.5 min (bands at 320 k-points) on 16 vCPUs (Intel Xeon), summing to 23 min.", "BoltzTraP2, band interpolation and Boltzmann transport, 4 runs (16 atoms, 16 bands): from 5 s (64 irreducible k-points) to 13 s (1,029 irreducible k-points) on 4 vCPUs, summing to 29 s.", "Together these used 6.1 vCPU-hours."]}}